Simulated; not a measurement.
{"formula": "Ta4Co5Sb5", "space_group": "I-4", "property": "effective masses", "method": {"name": "r²SCAN without spin–orbit coupling or phonons, as the bare bands' conductivity masses, averaged over each edge's carriers at 300 K", "program": "The DFT code and BoltzTraP2 26.3.1", "known_error": "We have no test on the edges of a gap that may lie between d levels, whose masses depend strongly on the functional."}, "notes": ["A carrier's mass is the harmonic mean over directions.", "The distance to the next band is the least at one k-point, among the states within 0.1 eV of the edge.", "Coordinates of k are in the reciprocal axes of the conventional cell.", "The remaining notes are on the crystal's structure and ground state.", "The gap in r²SCAN is typically 20 to 30% too narrow, by our tests."], "caution": "Some of these results are doubtful; see the notes after them.", "structure": {"cell": {"a": 9.262, "c": 5.913}, "sites": [["Ta", "8g", 0.0965, 0.199, 0.2546], ["Co", "2a", 0, 0, 0], ["Co", "8g", 0.1081, 0.7133, 0.4781], ["Sb", "2c", 0, 0.5, 0.25], ["Sb", "8g", 0.0913, 0.2177, 0.7556]], "relaxed_in": "r²SCAN", "starting_structure": "a calculated one from the Open Quantum Materials Database"}, "values": {"electron_mass_mₑ": 1.7, "electron_masses_by_direction_mₑ": {"in the ab plane": 1.7, "along c": 1.6}, "electron_density_of_states_mass_mₑ": 4.1, "effective_density_of_conduction_states_at_300_K_per_cm3": 2.1e+20, "conduction_bottom_at": "zone-boundary point k = (0.5, 0.5, 0)", "distance_to_the_next_conduction_band_eV": 0.02, "hole_mass_mₑ": 2.4, "hole_masses_by_direction_mₑ": {"in the ab plane": 3.4, "along c": 1.6}, "hole_density_of_states_mass_mₑ": 7.1, "effective_density_of_valence_states_at_300_K_per_cm3": 4.8e+20, "valence_top_at": "zone-boundary point k = (0.5, 0, 0.5)", "distance_to_the_next_valence_band_eV": 0.01}, "ground_state": {"method": "r²SCAN", "program": "dft", "energy_above_hull_meV_per_atom": 0, "magnetic_order": "none"}, "notes_on_the_results": {"notes": ["HSE06 puts the conduction bottom at zone-boundary point k = (1, 0, 0), so the electrons' masses may differ from these."]}, "run_times": {"this_property": ["r²SCAN single point with band energies (14 atoms, 45 k-points, bands at 42 k-points): 32 s on 4 vCPUs (AMD EPYC).", "r²SCAN single point with band energies, 5 runs (14 atoms, 45 k-points): from 16 s (bands at 104 k-points) to 64 s (bands at 320 k-points) on 16 vCPUs (AMD EPYC), summing to 3.4 min.", "BoltzTraP2, band interpolation and Boltzmann transport (14 atoms, 10 bands, 655 irreducible k-points): 32 s on 4 vCPUs (Intel Xeon).", "Together these used 59 vCPU-minutes."]}}